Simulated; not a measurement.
{"formula": "Sr2NiMoO6", "space_group": "I4/m", "property": "band gap", "method": {"name": "HSE06, without phonons or spin–orbit coupling", "program": "dft", "known_error": "In our tests on 44 magnetic insulators of 3d metals, HSE06 missed the measured gap, mostly an edge of absorption, by 0.7 eV on average, and was usually too wide."}, "notes": ["Whether the gap is direct is judged in the zone of the magnetic cell, which is twice as large as the crystal's primitive cell and folds its bands.", "Excitations within a partly filled d shell can absorb light far below this gap.", "The remaining notes are on the crystal's structure and ground state.", "r²SCAN+U can choose the wrong magnetic order, or give one to a crystal that really has none."], "values": {"band_gap_eV": 3.45, "gap_type": "direct", "least_direct_gap_eV": 3.45, "sizes_of_the_largest_moments_within_atomic_spheres_μB": {"Ni": 1.72}}, "measured": ["Measured on Sr2NiMoO6 (I4/m): band gap 2.1 eV (nanostructure, optical absorption).", "Measured: ordered moment 1.88 μB (for Ni, 20 K, neutron powder diffraction).", "Measured: ordered moment 1.92 μB (for Ni, 2 K, neutron powder diffraction)."], "structure": {"cell": {"a": 5.541, "c": 7.948}, "sites": [["Sr", "4d", 0, 0.5, 0.25], ["Ni", "2a", 0, 0, 0], ["Mo", "2b", 0, 0, 0.5], ["O", "4e", 0, 0, 0.2589], ["O", "8h", 0.2228, 0.2949, 0]], "relaxed_in": "r²SCAN+U (U = 2.4 eV on Ni and 2.7 eV on Mo)", "starting_structure": "a measured one from the Crystallography Open Database"}, "ground_state": {"method": "r²SCAN+U", "program": "dft", "energy_above_hull_meV_per_atom": 0, "band_gap_eV": 2.58, "magnetic_order": "antiferromagnetic"}, "run_times": {"this_property": ["HSE06 single point with band energies (20 atoms, 32 k-points, bands at 1 k-point, spin-polarised): 4.9 min on 16 vCPUs (Intel Xeon)."]}}